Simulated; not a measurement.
{"material": "amorphous Sc₀.₈Y₀.₂O₁.₅ on Si", "family": "amorphous insulators on silicon, germanium and other cubic channels", "design": {"channel": "Si", "host": "Sc", "guest": "Y", "share": 0.2, "nitrogen": 0}, "what": "one cell of amorphous Sc₀.₈Y₀.₂O₁.₅", "formula": "Sc32Y8O60", "method": "Quenched from the melt with the learned potential PET-MAD, which also gave the vibrations, and relaxed with its cell in r²SCAN (our DFT code). The gap with vibrations is from one snapshot, so its difference from the gap at rest is noisy. A gap is at Γ. It passes over one filled level for every 20 anions, and up to as many empty ones that are spread over fewer than ten atoms. Our DFT code is version 0.2.0, and VASP is version 6.6.1, in our patched build r10. PET-MAD gives forces in two ways, as the gradient of its energy and by a quicker direct prediction, which needn't agree with it. This cell was quenched with the gradient, and the glasses in the method's own check against measurements with the direct forces. The optical permittivity is from r²SCAN in VASP.", "check_against_measurements": {"summary": "This method failed its check, against internal photoemission from one group on 12 channels and photoemission from seven groups on silicon. Between channels, a change in the insulator's conduction edge over the channel's valence edge was 0.68 eV off (root mean square), where 0.5 was allowed and predicting no change gives 0.70. A change of insulator was 0.69 eV off for electrons, against 0.64, and 0.87 for holes, against 0.92. Without silica, both were about twice as far off as predicting no change. Against internal photoemission, the conduction edges of insulators other than silica lay 0.5 eV too low on silicon, on average, and 0.5 eV too high on germanium. Barriers for holes were 0.7 eV too high on average, and Al₂O₃'s and HfO₂'s on silicon 0.9 to 2.3 eV too high. Nine of the alloy channels weren't compared, SiGe among them. The channel's gap, which the barrier for electrons subtracts, is unchecked, as are the density, the permittivity and the bonds.", "properties": {}}, "caveats": ["By our own rule, a cell is partly crystallised if its cations' strongest Bragg peak is over half a perfect crystal's. Glassy ones have 0.15 to 0.4 of it, and some lie between.", "The hybrid's gaps of these glasses can miss those of real films by about 2 eV either way. Silica's is 9.9 eV against a measured 8.9 (Afanas'ev and Stesmans, 2000)."], "quench_ps": 13.8, "partly_crystallised": false, "density_g_cm3": 3.822, "optical_permittivity_zz": 3.953, "gap_ev": {"r2scan": 4.33, "hse06": 5.409, "dielectric_dependent_pbe0": 6.185, "dielectric_dependent_pbe0_with_vibrations": 6.062}, "cations": {"Sc": {"anions_around": 5.562, "median_bond_angstrom": 2.091}, "Y": {"anions_around": 6.625, "median_bond_angstrom": 2.299}}, "largest_force_left_ev_angstrom": 0.054, "structure_from_learned_potential": {"lattice_angstrom": [[11.181, 0.0, 0.0], [0.0, 11.181, 0.0], [0.0, 0.0, 11.181]], "sites_fractional": [["Sc", 0.9094, 0.8878, 0.178], ["Sc", 0.6087, 0.6653, 0.8129], ["Sc", 0.8326, 0.2135, 0.2099], ["Sc", 0.3576, 0.5599, 0.6887], ["Sc", 0.1218, 0.4179, 0.5455], ["O", 0.3828, 0.138, 0.4675], ["O", 0.4199, 0.4007, 0.6343], ["Sc", 0.6027, 0.4179, 0.2464], ["O", 0.076, 0.5722, 0.1461], ["O", 0.142, 0.0491, 0.7649], ["O", 0.0006, 0.4071, 0.4099], ["O", 0.1471, 0.0538, 0.4025], ["O", 0.8215, 0.406, 0.8754], ["Sc", 0.9838, 0.2005, 0.9791], ["O", 0.9539, 0.6712, 0.6452], ["O", 0.0004, 0.5625, 0.9036], ["O", 0.7957, 0.8543, 0.0324], ["O", 0.2189, 0.3911, 0.0698], ["Sc", 0.4986, 0.7933, 0.5934], ["O", 0.5788, 0.0262, 0.9471], ["Y", 0.7602, 0.2808, 0.7424], ["O", 0.9466, 0.0594, 0.2303], ["Sc", 0.6403, 0.9046, 0.3288], ["O", 0.7905, 0.1393, 0.051], ["Sc", 0.2382, 0.2134, 0.4119], ["O", 0.4313, 0.7182, 0.7518], ["Sc", 0.1532, 0.7247, 0.169], ["Sc", 0.0393, 0.9182, 0.4422], ["O", 0.5272, 0.2435, 0.2212], ["O", 0.8844, 0.1941, 0.5861], ["O", 0.2832, 0.6584, 0.0349], ["O", 0.0532, 0.8389, 0.283], ["O", 0.3119, 0.937, 0.9294], ["Y", 0.7804, 0.998, 0.9054], ["O", 0.4646, 0.6192, 0.5397], ["Sc", 0.4296, 0.9873, 0.0544], ["Sc", 0.8984, 0.5269, 0.7533], ["Y", 0.5331, 0.076, 0.7518], ["O", 0.2079, 0.5765, 0.5868], ["O", 0.7239, 0.3623, 0.1213], ["Sc", 0.5791, 0.481, 0.5857], ["O", 0.5593, 0.5055, 0.771], ["O", 0.2096, 0.2152, 0.2312], ["O", 0.1099, 0.2643, 0.8713], ["O", 0.7573, 0.4378, 0.6141], ["Sc", 0.3809, 0.8448, 0.2918], ["Sc", 0.671, 0.7316, 0.1145], ["Sc", 0.1374, 0.0505, 0.2092], ["O", 0.1624, 0.8632, 0.5574], ["O", 0.8843, 0.9125, 0.5361], ["Sc", 0.8579, 0.3483, 0.4908], ["O", 0.3045, 0.4908, 0.8438], ["O", 0.1616, 0.2372, 0.5779], ["Sc", 0.9092, 0.7219, 0.9521], ["O", 0.4271, 0.9469, 0.6553], ["O", 0.547, 0.4157, 0.4193], ["O", 0.5952, 0.2508, 0.8366], ["O", 0.5278, 0.8825, 0.1843], ["O", 0.6884, 0.056, 0.3971], ["Sc", 0.2441, 0.1403, 0.8972], ["Sc", 0.1209, 0.7213, 0.6528], ["Y", 0.2659, 0.0363, 0.6088], ["O", 0.7683, 0.811, 0.2603], ["O", 0.7903, 0.6719, 0.82], ["O", 0.2339, 0.3983, 0.3958], ["O", 0.1788, 0.7621, 0.8165], ["Sc", 0.1706, 0.5207, 0.9645], ["Sc", 0.7733, 0.0556, 0.5605], ["Sc", 0.0381, 0.2087, 0.7112], ["Y", 0.1029, 0.4037, 0.2334], ["O", 0.895, 0.1536, 0.8289], ["O", 0.3639, 0.1819, 0.7727], ["O", 0.6365, 0.1798, 0.6062], ["O", 0.2945, 0.6936, 0.2921], ["O", 0.4089, 0.4564, 0.2189], ["O", 0.4759, 0.3889, 0.0049], ["O", 0.4996, 0.8527, 0.4235], ["O", 0.3821, 0.1567, 0.0286], ["O", 0.6577, 0.743, 0.6462], ["Sc", 0.4422, 0.3561, 0.8163], ["Sc", 0.8539, 0.4581, 0.038], ["Sc", 0.3573, 0.3003, 0.1377], ["Y", 0.6037, 0.2256, 0.0287], ["O", 0.7183, 0.9747, 0.7181], ["O", 0.9911, 0.3911, 0.6683], ["O", 0.9344, 0.8718, 0.8279], ["O", 0.2861, 0.9468, 0.1838], ["O", 0.7557, 0.2986, 0.3534], ["O", 0.0995, 0.0665, 0.0164], ["Sc", 0.8278, 0.8037, 0.6802], ["Sc", 0.4458, 0.5576, 0.0703], ["O", 0.9589, 0.3175, 0.1236], ["Sc", 0.1003, 0.9141, 0.8916], ["Y", 0.5589, 0.2076, 0.4252], ["Sc", 0.3419, 0.7642, 0.8971], ["Y", 0.369, 0.5355, 0.3903], ["O", 0.807, 0.6231, 0.0677], ["O", 0.0416, 0.8175, 0.047], ["O", 0.5301, 0.7046, 0.976], ["O", 0.5849, 0.5919, 0.187]]}, "structure_after_r2scan": {"lattice_angstrom": [[11.09, 0.391, 0.101], [0.391, 10.774, 0.025], [0.101, 0.025, 11.323]], "sites_fractional": [["Sc", 0.907, 0.9119, 0.1518], ["Sc", 0.6403, 0.6437, 0.8136], ["Sc", 0.8299, 0.2025, 0.2136], ["Sc", 0.341, 0.5948, 0.6904], ["Sc", 0.0787, 0.4548, 0.5387], ["O", 0.3838, 0.1595, 0.4914], ["O", 0.4311, 0.4313, 0.6614], ["Sc", 0.5883, 0.4003, 0.2597], ["O", 0.1244, 0.5856, 0.1474], ["O", 0.1454, 0.0624, 0.7585], ["O", 0.9651, 0.4254, 0.4046], ["O", 0.199, 0.0416, 0.3817], ["O", 0.8377, 0.3818, 0.9037], ["Sc", 0.9466, 0.2181, 0.9591], ["O", 0.9749, 0.6078, 0.6347], ["O", 0.0622, 0.5742, 0.8826], ["O", 0.81, 0.8394, 0.0036], ["O", 0.2188, 0.3664, 0.0236], ["Sc", 0.5235, 0.7985, 0.5947], ["O", 0.5696, 0.9995, 0.9526], ["Y", 0.7342, 0.2928, 0.7504], ["O", 0.963, 0.0693, 0.2619], ["Sc", 0.625, 0.9222, 0.3242], ["O", 0.8157, 0.0882, 0.0644], ["Sc", 0.2406, 0.2351, 0.4153], ["O", 0.4798, 0.712, 0.7517], ["Sc", 0.1745, 0.7604, 0.1732], ["Sc", 0.0221, 0.9386, 0.4208], ["O", 0.497, 0.2451, 0.245], ["O", 0.9043, 0.1376, 0.5504], ["O", 0.3149, 0.6893, 0.0496], ["O", 0.0311, 0.8379, 0.2739], ["O", 0.3149, 0.9326, 0.914], ["Y", 0.7649, 0.9837, 0.8849], ["O", 0.4387, 0.6483, 0.5436], ["Sc", 0.4038, 0.9763, 0.0581], ["Sc", 0.9466, 0.4846, 0.7908], ["Y", 0.4983, 0.0738, 0.7775], ["O", 0.2026, 0.5868, 0.5806], ["O", 0.7003, 0.31, 0.1263], ["Sc", 0.576, 0.506, 0.5832], ["O", 0.6183, 0.4702, 0.7845], ["O", 0.195, 0.2492, 0.2366], ["O", 0.0628, 0.2955, 0.842], ["O", 0.697, 0.3592, 0.5704], ["Sc", 0.3482, 0.9083, 0.3251], ["Sc", 0.7086, 0.721, 0.1014], ["Sc", 0.1366, 0.0829, 0.1943], ["O", 0.1398, 0.8798, 0.5482], ["O", 0.8853, 0.8676, 0.5249], ["Sc", 0.8515, 0.3143, 0.4849], ["O", 0.3565, 0.5429, 0.8726], ["O", 0.1392, 0.2488, 0.5631], ["Sc", 0.9457, 0.7189, 0.9384], ["O", 0.4207, 0.9456, 0.6584], ["O", 0.5213, 0.4375, 0.4239], ["O", 0.5981, 0.2278, 0.8664], ["O", 0.4942, 0.952, 0.2102], ["O", 0.6836, 0.0526, 0.4219], ["Sc", 0.22, 0.2119, 0.9157], ["Sc", 0.1001, 0.7424, 0.6577], ["Y", 0.2568, 0.0312, 0.5955], ["O", 0.7581, 0.8365, 0.2293], ["O", 0.8229, 0.6431, 0.819], ["O", 0.2036, 0.4268, 0.3957], ["O", 0.2261, 0.7559, 0.7826], ["Sc", 0.2028, 0.5445, 0.9848], ["Sc", 0.7715, 0.0197, 0.5745], ["Sc", 0.0193, 0.1935, 0.6916], ["Y", 0.0706, 0.4257, 0.2375], ["O", 0.8747, 0.1368, 0.8134], ["O", 0.3587, 0.2235, 0.8035], ["O", 0.6351, 0.1391, 0.6473], ["O", 0.2886, 0.7424, 0.3144], ["O", 0.4021, 0.488, 0.2174], ["O", 0.478, 0.3813, 0.0219], ["O", 0.4996, 0.8579, 0.4264], ["O", 0.3693, 0.1556, 0.0495], ["O", 0.6759, 0.666, 0.6169], ["Sc", 0.4591, 0.3758, 0.8346], ["Sc", 0.7953, 0.4471, 0.0639], ["Sc", 0.3499, 0.3175, 0.1491], ["Y", 0.5791, 0.1861, 0.0532], ["O", 0.7138, 0.8974, 0.7134], ["O", 0.9294, 0.3666, 0.6508], ["O", 0.9842, 0.8348, 0.791], ["O", 0.2576, 0.9388, 0.1661], ["O", 0.7389, 0.2912, 0.3485], ["O", 0.0964, 0.1044, 0.0113], ["Sc", 0.8322, 0.7438, 0.653], ["Sc", 0.4698, 0.5629, 0.0683], ["O", 0.9357, 0.3248, 0.1298], ["Sc", 0.1309, 0.922, 0.8776], ["Y", 0.5649, 0.224, 0.4728], ["Sc", 0.3732, 0.7546, 0.8897], ["Y", 0.3421, 0.5645, 0.3988], ["O", 0.8582, 0.6129, 0.0708], ["O", 0.0534, 0.8377, 0.0312], ["O", 0.5647, 0.6997, 0.976], ["O", 0.6385, 0.5524, 0.1551]]}, "run_times": ["r²SCAN and HSE06 on the channel's crystal in our DFT code (8 atoms): 26 s on 16 vCPUs (Intel Xeon).", "melt and quench of the insulator on the channel with PET-MAD, 10 runs (219 atoms): 789 to 1,139 s each on 16 vCPUs (AMD EPYC).", "r²SCAN relaxation of the stack in our DFT code, 10 runs (219 atoms): 99 to 180 s each on 16 vCPUs (AMD EPYC, Intel Xeon).", "melt, quench and vibrations of the glass with PET-MAD, on its energy's gradient, 6 runs (100 atoms): 3,482 to 4,461 s each on 4 vCPUs (AMD EPYC).", "r²SCAN relaxation of the glass in our DFT code, 6 runs (100 atoms): 92 to 617 s each on 16 vCPUs (AMD EPYC, Intel Xeon).", "levels of the glass in our DFT code, once with HSE06 and twice with dielectric-dependent PBE0, 6 runs (100 atoms): 216 to 330 s each on 16 vCPUs (AMD EPYC, Intel Xeon)."]}